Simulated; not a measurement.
{"formula": "Mg4In3", "space_group": "I4/mmm", "property": "plasma frequency and Fermi velocity", "method": {"name": "r²SCAN", "program": "The DFT code and BoltzTraP2 26.3.1", "known_error": "In our tests on 28 metals, its plasma frequencies missed the measured ones by 13% in the median and were mostly too high, most of all in the magnets Fe and FeSn, at 1.7 and 2.6 times the measured."}, "notes": ["BoltzTraP2 interpolated the bands from 302 irreducible k-points. The sums over the Fermi surface are at 300 K, without spin–orbit coupling. The plasma frequency is Drude's, unscreened. All electrons are taken to have one mean free path λ, which isn't calculated. Correlations that make electrons heavier are left out."], "structure": {"cell": {"a": 3.923, "c": 21.281}, "sites": [["Mg", "4e", 0, 0, 0.1448], ["Mg", "4e", 0, 0, 0.4293], ["In", "2a", 0, 0, 0], ["In", "4e", 0, 0, 0.288]], "relaxed_in": "r²SCAN", "starting_structure": "a calculated one from the Alexandria database"}, "values": {"plasma_frequency_eV": 7.47, "rms_fermi_velocity_1e5_m_per_s": 11.8, "resistivity_times_mean_free_path_1e-16_ohm_m2": 10.7, "lowest_plasma_frequency_eV": 6.24, "highest_plasma_frequency_eV": 8.02, "resistivity_times_mean_free_path_along_best_axis_1e-16_ohm_m2": 9.45, "resistivity_times_mean_free_path_along_worst_axis_1e-16_ohm_m2": 14.7}, "ground_state": {"method": "r²SCAN", "program": "dft", "energy_above_hull_meV_per_atom": 64, "magnetic_order": "none"}, "notes_on_the_results": {"notes": ["The plasma frequency is 8.02 eV in the ab plane and 6.24 along c, with a root mean square of 7.47. On their own k-mesh, these sums have 0.36 states per eV and atom at the Fermi level.", "The resistivity times λ is 9.45 × 10⁻¹⁶ Ω m² in the ab plane and 14.7 along c, with a harmonic mean of 10.7.", "The remaining notes are on the crystal's structure and ground state.", "Another structure of this formula, one from Alexandria in space group Immm, lies 55 meV per atom below the crystal."]}, "run_times": {"this_property": ["r²SCAN single point with band energies, 2 runs (7 atoms, 288 k-points): 20 s (bands at 65 k-points) and 25 s (bands at 157 k-points) on 4 vCPUs (Intel Xeon).", "r²SCAN single point with band energies, 3 runs (7 atoms, 288 k-points): from 11 s (bands at 302 k-points) to 17 s (bands at 320 k-points) on 16 vCPUs (Intel Xeon), summing to 39 s.", "BoltzTraP2, band interpolation and Boltzmann transport, 3 runs (7 atoms, 10 bands): from 11 s (157 irreducible k-points) to 15 s (302 irreducible k-points) on 4 vCPUs (AMD EPYC), summing to 38 s.", "Together these used 16 vCPU-minutes."]}}